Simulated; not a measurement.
{"formula": "Ca6Ga2O", "space_group": "P2_1/c", "property": "magnetic ground state among collinear orders", "method": {"name": "r²SCAN", "program": "dft", "known_error": "On metals with no moment on V to Ni or in an f shell in our tests, it told rightly whether a magnet has a net moment or is an antiferromagnet in 4 of 7, gave moments to 7 of 18 that have no magnetic order, and made weak magnets' moments several times too large. Its competing phases and elements may have used one too. Put on one zero, their energies agreed within 0.13 meV per atom in nine of ten, but about one magnetic run in fifty ended in another state."}, "notes": ["The moments are spins alone, and a site's is that within a sphere whose radius is about 0.4 of its atom's shortest bond.", "A label such as Ca1 counts that element's sites, in the structure's order.", "r²SCAN can give a metal moments that are too large, or that the real one lacks, and can choose the wrong order."], "caution": "Some of these results are doubtful; see the notes after them.", "values": {"magnetic_order": "ferromagnetic", "kind_of_order_is_decided_in_this_method": false, "net_moment_μB_per_formula_unit": 1.96, "magnetisation_T": 0.096, "site_moments_μB": {"Ca1": 0.04, "Ca2": 0.04, "Ca3": 0.05, "Ga": 0.19}, "spin_polarisation_at_fermi_level_percent": -50, "list_of_orders": [{"order": "parallel spins", "energy_meV_per_magnetic_atom": 0}, {"order": "no moments", "energy_meV_per_magnetic_atom": 63}]}, "structure": {"cell": {"a": 6.897, "b": 7.067, "c": 11.92, "beta": 125.09}, "sites": [["Ca", "4e", 0.1593, 0.0142, 0.2397], ["Ca", "4e", 0.2368, 0.7207, 0.0415], ["Ca", "4e", 0.3228, 0.1986, 0.0422], ["Ga", "4e", 0.2643, 0.0495, 0.7499], ["O", "2a", 0, 0, 0]], "relaxed_in": "r²SCAN", "starting_structure": "a calculated one from the Alexandria database"}, "ground_state": {"method": "r²SCAN", "program": "dft", "energy_above_hull_meV_per_atom": 63}, "notes_on_the_results": {"notes": ["By their coarse meshes of k-points, the list's energies can be several meV off.", "The polarisation is averaged over about 0.1 eV, and is negative since it favours the minority spin.", "The magnetic order is undecided, since a rougher run with opposed spins, which are slight within the atomic spheres, ended near or below parallel spins and wasn't followed up. The values are for the lowest of the other states.", "No state is clearly lower than this one, of those found from 13 collinear starts. The list's distances and energies, per Ga, are from rougher runs with fewer k-points, on the structure relaxed from parallel spins. With the two compared states relaxed and with the full k-points, the best other state lies 26 meV per Ga higher. Most of the moment lies outside the spheres of the atoms that count as magnetic, so these energies aren't couplings between those atoms' spins. One rougher run, whose opposed spins are slight within the atomic spheres, ended 0.3 meV per Ga above parallel spins, and isn't counted among the other states. So their lead may be smaller.", "The majority spin has a gap of 0.67 eV, with the Fermi level within 0.05 eV of its lower edge."]}}